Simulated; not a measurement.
{"formula": "TlPaGeO5", "space_group": "C2/c", "property": "spin–orbit splittings at the band edges", "method": {"name": "r²SCAN with spin–orbit coupling", "program": "dft", "known_error": "In our tests on 11 semiconductors with no atom heavier than tellurium, r²SCAN's split-off energies were typically 5% under the measured ones (in Carrier and Wei, arXiv:cond-mat/0403409), while its gaps are usually too narrow, and its spin splittings have had only one test against measurement (Sakano et al., arXiv:1205.3005)."}, "notes": ["The bands, and so the gap, were made self-consistent with spin–orbit coupling, with no atom moved.", "The crystal has an inversion, which with time reversal keeps every level twofold, so no band's spins are split.", "The remaining notes are on the crystal's structure and ground state.", "Few compounds of Pa have been made, so a missing competing phase is likelier than usual.", "Where empty 5f levels set the gap, that in r²SCAN can be far narrower than a hybrid functional's, and we haven't tested it against measurement.", "With spin–orbit coupling a gap in r²SCAN is usually too narrow, so it needn't be nearer the real one than the gap without."], "structure": {"cell": {"a": 7.478, "b": 9.871, "c": 8.106, "beta": 115.86}, "sites": [["Tl", "4e", 0, 0.3319, 0.25], ["Pa", "4a", 0, 0, 0], ["Ge", "4e", 0, 0.688, 0.25], ["O", "4e", 0, 0.0617, 0.25], ["O", "8f", 0.0809, 0.2063, 0.6195], ["O", "8f", 0.1956, 0.4187, 0.8919]], "relaxed_in": "r²SCAN", "starting_structure": "a calculated one from the Alexandria database"}, "values": {"r²SCAN_gap_without_the_coupling_eV": 2.88, "r²SCAN_gap_with_the_coupling_eV": 2.76, "valence_top_at": "Γ", "conduction_bottom_at": "Γ", "valence_spin_splitting_meV": 0, "valence_spin_splitting_coefficient_α_eV_Å": 0, "conduction_spin_splitting_meV": 0, "conduction_spin_splitting_coefficient_α_eV_Å": 0}, "ground_state": {"method": "r²SCAN", "program": "dft", "energy_above_hull_meV_per_atom": 25, "magnetic_order": "none"}, "notes_on_the_results": {"notes": ["Without the coupling, neither edge is a threefold level that lies clear of the other bands, so no split-off energy is given."]}, "run_times": {"this_property": ["r²SCAN+SOC single point with band energies (16 atoms, 36 k-points, with a search for the band edges over many further k-points): 12 s on 16 vCPUs (Intel Xeon)."]}}